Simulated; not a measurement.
{"material": "amorphous Al₂Ti₂O₇ on monolayer WS₂", "family": "amorphous insulators on monolayer channels", "design": {"channel": "WS2", "host": "Ti", "guest": "Al", "share": 0.5, "nitrogen": 0}, "what": "one periodic stack of amorphous Al₂Ti₂O₇ and monolayer WS₂, with two interfaces", "formula": "Al22Ti22W12H8O81S24", "method": "A stack is periodic, with one perfect trigonal prismatic sheet of 12 formula units between the two faces of a film of the insulator. The film was melted and quenched alone by the learned potential PET-MAD, with every mass set to 25 u, and four hydrogens on each face, which extra anions balance (two H₂O in an oxide). Restraints kept it within 21 Å, the anions apart, and each hydrogen on an anion near its face. That potential, with D3's dispersion, laid the sheet on the film and set the stack's height. Then r²SCAN+rVV10 relaxed its atoms for up to about eight steps at Γ, and r²SCAN at one other k-point lined up the sheet and the film's middle by the potentials at their atoms. The insulator's edges are medians over 6 cells of the glass alone, which PET-MAD quenched and r²SCAN relaxed. They are from PBE0 with 1/ε∞ of exact exchange, in one snapshot of PET-MAD's zero-point and 300 K vibrations. The sheet is cut from the 2H crystal, as r²SCAN+rVV10 relaxes that. Its edges are the free sheet's in HSE06, each moved as spin–orbit coupling moves r²SCAN's. The code is our DFT code, but for the crystal, the spin–orbit shifts and the glass's ε∞, which are VASP's.", "check_against_measurements": {"summary": "This method failed its check, against 20 barriers for holes by photoemission on MoS₂ and WS₂ of one or more layers. A change of insulator was 1.31 eV off (root mean square), where 0.5 was allowed and predicting no change gives 1.28. The values were 1.0 eV off, and the worst, one each of TiO₂ and ZnO, 2.5 eV. Three changes of channel on silica were 0.95 eV off, against 0.57. Six conduction edges by internal photoemission were from 0.4 eV too low to 1.4 eV too high. These figures are from before hydrogen was tethered to the anions in the melt. The channel's gap, which the barrier for electrons subtracts, is unchecked, as are the density, the permittivity and the bonds.", "properties": {}}, "caveats": ["The barriers rest on the dipoles of the film's faces, which the potential and the assumed amount of hydrogen set, and the standard errors leave that out. The potential feels no long-range field, and nothing keeps a film unpolarised. So a stack's barriers are for the film's middle, between faces whose own can differ by 2 eV. An insulator that is grown on a sheet may meet it quite differently, and its screening of the sheet's gap isn't included.", "A stack has a gap if r²SCAN gives it over 0.3 eV at its one k-point. The others are averaged in, and the mean is unsound if they are the majority.", "By our own rule, a cell is partly crystallised if its cations' strongest Bragg peak is over half a perfect crystal's. Glassy ones have 0.15 to 0.4 of it, and some lie between.", "The hybrid's gaps of these glasses can miss those of real films by about 2 eV either way. Silica's is 9.9 eV against a measured 8.9 (Afanas'ev and Stesmans, 2000).", "The quick quench leaves defects in some films, such as molecules of water, or silicon with under four anions."], "against_photoemission": "This very pair wasn't compared. In the check's Al₂O₃ on monolayer WS₂, the barrier for holes is 0.32 eV above one group's measured value. This design may miss by another amount.", "this_stack": {"electron_barrier_ev": 0.73, "hole_barrier_ev": 2.75, "r2scan_gap_at_one_k_point_ev": 1.827}, "mean_of_all_stacks": {"electron_barrier_ev": 0.71, "hole_barrier_ev": 2.771, "percent_with_a_gap": 100.0}, "partly_crystallised": false, "strongest_bragg_peak_of_the_cations": 0.231, "closest_pair_across_without_hydrogen": {"atoms": "S–O", "angstrom": 3.15}, "hydrogens_on_no_anion": 0, "oxygens_with_two_or_more_hydrogens": 1, "quench_ps": 14.7, "structure_from_learned_potential": {"lattice_angstrom": [[10.97, 0.0, 0.0], [-5.485, 9.5, 0.0], [0.0, 0.0, 28.019]], "sites_fractional": [["W", 0.1646, 0.6596, 0.0531], ["S", 0.8311, 0.3266, 0.9973], ["S", 0.8327, 0.3275, 0.1087], ["W", 0.3311, 0.9932, 0.0535], ["S", 0.9982, 0.6601, 0.9975], ["S", 0.9982, 0.6597, 0.1088], ["W", 0.1649, 0.1604, 0.053], ["S", 0.8312, 0.8274, 0.9978], ["S", 0.8321, 0.8279, 0.1094], ["W", 0.3316, 0.4934, 0.0533], ["S", 0.9972, 0.1588, 0.9975], ["S", 0.9989, 0.1615, 0.1087], ["W", 0.4984, 0.8279, 0.0542], ["S", 0.1656, 0.4935, 0.9972], ["S", 0.1639, 0.4921, 0.1081], ["W", 0.4982, 0.3271, 0.0535], ["S", 0.1645, 0.9934, 0.9976], ["S", 0.1643, 0.9941, 0.1089], ["W", 0.6657, 0.6606, 0.0539], ["S", 0.332, 0.3275, 0.9977], ["S", 0.3308, 0.3269, 0.109], ["W", 0.8313, 0.9935, 0.0536], ["S", 0.4998, 0.6625, 0.9991], ["S", 0.4973, 0.6599, 0.1095], ["W", 0.6646, 0.1604, 0.0534], ["S", 0.332, 0.8266, 0.9979], ["S", 0.3299, 0.826, 0.1092], ["W", 0.8309, 0.4934, 0.0532], ["S", 0.4978, 0.1601, 0.9977], ["S", 0.4977, 0.1602, 0.1092], ["W", 0.9977, 0.8266, 0.0533], ["S", 0.6643, 0.4941, 0.9977], ["S", 0.6648, 0.4934, 0.1093], ["W", 0.9979, 0.3264, 0.0526], ["S", 0.6647, 0.9935, 0.9982], ["S", 0.6658, 0.995, 0.1095], ["Al", 0.7616, 0.8261, 0.4209], ["O", 0.5783, 0.7441, 0.8188], ["Ti", 0.4906, 0.4877, 0.692], ["Al", 0.7557, 0.1668, 0.5665], ["Al", 0.6678, 0.939, 0.8299], ["O", 0.4579, 0.3371, 0.7355], ["O", 0.0301, 0.5385, 0.6398], ["O", 0.157, 0.7318, 0.2897], ["O", 0.912, 0.7967, 0.4115], ["O", 0.3627, 0.1354, 0.8113], ["O", 0.6959, 0.7859, 0.5595], ["O", 0.0978, 0.8656, 0.6196], ["Ti", 0.0617, 0.456, 0.5654], ["O", 0.3758, 0.3348, 0.395], ["O", 0.9502, 0.5953, 0.3638], ["O", 0.7467, 0.2538, 0.6897], ["O", 0.8198, 0.7033, 0.784], ["Ti", 0.176, 0.5884, 0.2706], ["Ti", 0.3587, 0.8867, 0.4191], ["O", 0.2906, 0.8367, 0.5541], ["O", 0.479, 0.8087, 0.6057], ["Al", 0.2855, 0.576, 0.3688], ["O", 0.7978, 0.9435, 0.7857], ["O", 0.5953, 0.6405, 0.7261], ["O", 0.8348, 0.1258, 0.6191], ["O", 0.4038, 0.5823, 0.4106], ["Ti", 0.7371, 0.3731, 0.451], ["O", 0.3437, 0.7476, 0.4693], ["O", 0.1494, 0.2054, 0.7695], ["Ti", 0.9341, 0.3906, 0.3539], ["Al", 0.4532, 0.6551, 0.4692], ["Al", 0.3375, 0.2623, 0.7855], ["Al", 0.6974, 0.7538, 0.7732], ["O", 0.8706, 0.9344, 0.4767], ["O", 0.6115, 0.0014, 0.5404], ["Ti", 0.8904, 0.6262, 0.7469], ["O", 0.8611, 0.1147, 0.5248], ["O", 0.5913, 0.3812, 0.6592], ["O", 0.8104, 0.5203, 0.4896], ["O", 0.7654, 0.9561, 0.384], ["O", 0.1109, 0.477, 0.7348], ["O", 0.0041, 0.4432, 0.2967], ["O", 0.1449, 0.2861, 0.9027], ["O", 0.1133, 0.5097, 0.5012], ["Al", 0.4412, 0.0419, 0.7925], ["O", 0.6029, 0.2313, 0.4832], ["Ti", 0.9814, 0.8925, 0.6693], ["O", 0.366, 0.2765, 0.4924], ["O", 0.5573, 0.5483, 0.4665], ["Ti", 0.207, 0.0507, 0.5933], ["O", 0.8047, 0.831, 0.6534], ["Ti", 0.408, 0.5825, 0.8364], ["O", 0.8558, 0.3598, 0.561], ["O", 0.2906, 0.7144, 0.6956], ["O", 0.4998, 0.1105, 0.7322], ["Al", 0.4322, 0.637, 0.5893], ["O", 0.3115, 0.4507, 0.6992], ["O", 0.3349, 0.2196, 0.6213], ["O", 0.0751, 0.3006, 0.5654], ["O", 0.0816, 0.3296, 0.6595], ["O", 0.3835, 0.0993, 0.5572], ["Al", 0.8241, 0.5097, 0.5505], ["Al", 0.0899, 0.9001, 0.4313], ["O", 0.6253, 0.9647, 0.3018], ["O", 0.2483, 0.5553, 0.6026], ["O", 0.6104, 0.1662, 0.6002], ["O", 0.9039, 0.2014, 0.3477], ["Al", 0.8144, 0.6249, 0.3869], ["Al", 0.7147, 0.7013, 0.61], ["O", 0.386, 0.5628, 0.9006], ["Ti", 0.1805, 0.7185, 0.5084], ["O", 0.2984, 0.5677, 0.3072], ["Ti", 0.455, 0.9477, 0.5854], ["O", 0.1077, 0.0667, 0.5442], ["Ti", 0.2134, 0.6775, 0.7634], ["O", 0.1254, 0.0704, 0.4449], ["O", 0.1121, 0.448, 0.3885], ["O", 0.0253, 0.625, 0.5592], ["O", 0.1896, 0.8939, 0.3833], ["O", 0.2797, 0.6231, 0.8119], ["O", 0.5689, 0.0154, 0.8179], ["O", 0.9465, 0.6984, 0.6839], ["O", 0.2171, 0.603, 0.2071], ["O", 0.5327, 0.5858, 0.6267], ["O", 0.751, 0.4417, 0.7489], ["Al", 0.2588, 0.249, 0.4396], ["Ti", 0.181, 0.543, 0.6644], ["Al", 0.128, 0.7388, 0.3504], ["O", 0.8181, 0.6199, 0.597], ["Ti", 0.4272, 0.9264, 0.6997], ["Al", 0.9942, 0.6753, 0.6212], ["Ti", 0.0159, 0.1043, 0.4975], ["O", 0.0693, 0.0736, 0.6362], ["O", 0.3811, 0.976, 0.6453], ["O", 0.619, 0.8112, 0.463], ["Al", 0.0597, 0.3992, 0.4489], ["O", 0.3282, 0.8746, 0.7627], ["Ti", 0.6947, 0.0516, 0.3578], ["O", 0.121, 0.2833, 0.4627], ["Al", 0.5239, 0.5012, 0.4055], ["Al", 0.0217, 0.1943, 0.6165], ["O", 0.0477, 0.6573, 0.7785], ["Ti", 0.1239, 0.3247, 0.7233], ["Al", 0.4849, 0.4473, 0.5163], ["O", 0.4191, 0.5682, 0.5306], ["O", 0.3797, 0.4201, 0.8157], ["O", 0.6722, 0.6628, 0.3818], ["O", 0.0965, 0.7823, 0.4732], ["Ti", 0.7141, 0.914, 0.5168], ["O", 0.7449, 0.9684, 0.8853], ["Ti", 0.5149, 0.2662, 0.6022], ["O", 0.5879, 0.4078, 0.5568], ["O", 0.929, 0.1545, 0.7234], ["O", 0.5295, 0.9882, 0.3946], ["O", 0.0127, 0.9423, 0.7301], ["Al", 0.4239, 0.149, 0.4964], ["O", 0.728, 0.26, 0.3494], ["O", 0.3402, 0.0087, 0.4581], ["O", 0.6793, 0.447, 0.4017], ["Ti", 0.7732, 0.1137, 0.6832], ["O", 0.6057, 0.9556, 0.6956], ["O", 0.267, 0.7237, 0.3771], ["O", 0.8852, 0.3468, 0.4334], ["Al", 0.9703, 0.0502, 0.7617], ["Ti", 0.6138, 0.3021, 0.7151], ["H", 0.2187, 0.6738, 0.1863], ["H", 0.6595, 0.2897, 0.3541], ["H", 0.6049, 0.8696, 0.2969], ["H", 0.9747, 0.1756, 0.352], ["H", 0.7501, 0.0434, 0.9044], ["H", 0.4287, 0.6342, 0.925], ["H", 0.1822, 0.2276, 0.8924], ["H", 0.2273, 0.3785, 0.9067]]}, "structure_after_r2scan": {"lattice_angstrom": [[10.97, 0.0, 0.0], [-5.485, 9.5, 0.0], [0.0, 0.0, 28.019]], "sites_fractional": [["W", 0.2007, 0.6076, 0.051], ["S", 0.8671, 0.2741, 0.9949], ["S", 0.8673, 0.2744, 0.1071], ["W", 0.3672, 0.9411, 0.051], ["S", 0.034, 0.6075, 0.995], ["S", 0.0337, 0.608, 0.1068], ["W", 0.2006, 0.1078, 0.0508], ["S", 0.8671, 0.7743, 0.9949], ["S", 0.8676, 0.7745, 0.1071], ["W", 0.3664, 0.4402, 0.0512], ["S", 0.0333, 0.1072, 0.9949], ["S", 0.0339, 0.1074, 0.107], ["W", 0.5337, 0.7748, 0.0513], ["S", 0.1995, 0.4402, 0.995], ["S", 0.2002, 0.4404, 0.107], ["W", 0.5339, 0.2744, 0.051], ["S", 0.2009, 0.9412, 0.9948], ["S", 0.2006, 0.9413, 0.1069], ["W", 0.7013, 0.6077, 0.0512], ["S", 0.3673, 0.2745, 0.9949], ["S", 0.367, 0.274, 0.107], ["W", 0.867, 0.9407, 0.051], ["S", 0.5341, 0.6076, 0.9959], ["S", 0.5338, 0.6075, 0.1071], ["W", 0.7006, 0.1079, 0.0511], ["S", 0.3674, 0.7748, 0.9951], ["S", 0.367, 0.7745, 0.1072], ["W", 0.8671, 0.4406, 0.051], ["S", 0.534, 0.1077, 0.9949], ["S", 0.5338, 0.1078, 0.107], ["W", 0.0341, 0.7748, 0.0508], ["S", 0.7008, 0.441, 0.995], ["S", 0.7006, 0.4407, 0.107], ["W", 0.0336, 0.274, 0.0511], ["S", 0.7, 0.9407, 0.9953], ["S", 0.7007, 0.9413, 0.1072], ["Al", 0.7536, 0.8377, 0.422], ["O", 0.5772, 0.7653, 0.8227], ["Ti", 0.4837, 0.5046, 0.6934], ["Al", 0.7514, 0.184, 0.5673], ["Al", 0.6674, 0.9615, 0.8301], ["O", 0.4483, 0.3527, 0.736], ["O", 0.0301, 0.552, 0.6393], ["O", 0.1397, 0.7329, 0.2894], ["O", 0.9036, 0.8081, 0.4134], ["O", 0.3584, 0.1556, 0.8129], ["O", 0.6858, 0.7964, 0.5609], ["O", 0.0929, 0.8779, 0.6216], ["Ti", 0.0651, 0.4738, 0.5683], ["O", 0.3667, 0.3474, 0.3952], ["O", 0.942, 0.6075, 0.3659], ["O", 0.7394, 0.2727, 0.69], ["O", 0.8137, 0.7199, 0.7864], ["Ti", 0.1545, 0.5851, 0.2715], ["Ti", 0.3497, 0.9006, 0.4191], ["O", 0.2905, 0.8527, 0.5544], ["O", 0.477, 0.8276, 0.6083], ["Al", 0.2754, 0.589, 0.3696], ["O", 0.7917, 0.96, 0.7852], ["O", 0.5897, 0.6557, 0.7284], ["O", 0.829, 0.1437, 0.6203], ["O", 0.3971, 0.5979, 0.4104], ["Ti", 0.7263, 0.3868, 0.4543], ["O", 0.339, 0.7623, 0.4689], ["O", 0.1467, 0.2234, 0.7688], ["Ti", 0.9244, 0.4061, 0.3581], ["Al", 0.4462, 0.6692, 0.4694], ["Al", 0.3312, 0.282, 0.7876], ["Al", 0.6906, 0.7693, 0.7757], ["O", 0.8626, 0.9448, 0.4781], ["O", 0.6079, 0.0168, 0.5416], ["Ti", 0.8835, 0.642, 0.7493], ["O", 0.8564, 0.1276, 0.526], ["O", 0.5837, 0.3984, 0.6609], ["O", 0.7968, 0.5361, 0.4924], ["O", 0.7546, 0.9651, 0.3845], ["O", 0.1029, 0.4981, 0.7348], ["O", 0.9857, 0.4461, 0.2996], ["O", 0.0713, 0.3251, 0.859], ["O", 0.1131, 0.5258, 0.5035], ["Al", 0.4318, 0.0576, 0.7943], ["O", 0.592, 0.2446, 0.4865], ["Ti", 0.9747, 0.9053, 0.6709], ["O", 0.353, 0.2875, 0.4926], ["O", 0.5436, 0.5585, 0.4672], ["Ti", 0.1989, 0.063, 0.5955], ["O", 0.7985, 0.8387, 0.6538], ["Ti", 0.4016, 0.6027, 0.8378], ["O", 0.8562, 0.3766, 0.5613], ["O", 0.2875, 0.7334, 0.6971], ["O", 0.4966, 0.1287, 0.7347], ["Al", 0.4337, 0.6579, 0.59], ["O", 0.3058, 0.4743, 0.7004], ["O", 0.3246, 0.2272, 0.6258], ["O", 0.0731, 0.3162, 0.5677], ["O", 0.078, 0.3443, 0.6614], ["O", 0.372, 0.1131, 0.5589], ["Al", 0.837, 0.5315, 0.551], ["Al", 0.0829, 0.9115, 0.4315], ["O", 0.6322, 0.9998, 0.3008], ["O", 0.2499, 0.5716, 0.6044], ["O", 0.6048, 0.183, 0.6002], ["O", 0.8973, 0.2164, 0.3567], ["Al", 0.8059, 0.6363, 0.3892], ["Al", 0.7093, 0.7095, 0.6103], ["O", 0.3624, 0.5892, 0.9006], ["Ti", 0.1806, 0.7343, 0.5086], ["O", 0.2796, 0.5694, 0.3082], ["Ti", 0.4522, 0.9655, 0.5871], ["O", 0.0989, 0.0764, 0.5451], ["Ti", 0.2042, 0.6961, 0.7638], ["O", 0.1161, 0.0812, 0.4449], ["O", 0.103, 0.4668, 0.3919], ["O", 0.0274, 0.6445, 0.5603], ["O", 0.1801, 0.9078, 0.3823], ["O", 0.2778, 0.6445, 0.8103], ["O", 0.5538, 0.0226, 0.8197], ["O", 0.9433, 0.7106, 0.6861], ["O", 0.1776, 0.5706, 0.2078], ["O", 0.5279, 0.601, 0.628], ["O", 0.743, 0.4578, 0.7512], ["Al", 0.2486, 0.2604, 0.4395], ["Ti", 0.1837, 0.5619, 0.6662], ["Al", 0.1196, 0.7512, 0.3501], ["O", 0.8146, 0.629, 0.5981], ["Ti", 0.4232, 0.9461, 0.7015], ["Al", 0.9912, 0.6884, 0.6239], ["Ti", 0.009, 0.1143, 0.4982], ["O", 0.058, 0.0839, 0.6372], ["O", 0.3787, 0.9953, 0.6469], ["O", 0.6127, 0.8251, 0.4641], ["Al", 0.0521, 0.4133, 0.452], ["O", 0.3157, 0.8946, 0.7625], ["Ti", 0.6889, 0.067, 0.3601], ["O", 0.1113, 0.2944, 0.4631], ["Al", 0.5138, 0.5139, 0.4061], ["Al", 0.015, 0.2084, 0.6185], ["O", 0.0382, 0.6712, 0.7819], ["Ti", 0.1161, 0.3437, 0.7256], ["Al", 0.4679, 0.459, 0.517], ["O", 0.4103, 0.5864, 0.5311], ["O", 0.3841, 0.4451, 0.8161], ["O", 0.6645, 0.6745, 0.3834], ["O", 0.0915, 0.7899, 0.4714], ["Ti", 0.7076, 0.9274, 0.5181], ["O", 0.7811, 0.0359, 0.8779], ["Ti", 0.5044, 0.2807, 0.6043], ["O", 0.5595, 0.4178, 0.56], ["O", 0.9237, 0.1743, 0.7252], ["O", 0.5208, 0.0022, 0.3956], ["O", 0.0042, 0.957, 0.7315], ["Al", 0.4116, 0.1611, 0.498], ["O", 0.719, 0.2733, 0.3549], ["O", 0.3303, 0.0211, 0.4591], ["O", 0.6703, 0.4592, 0.4042], ["Ti", 0.7676, 0.1335, 0.6843], ["O", 0.6024, 0.9751, 0.6979], ["O", 0.26, 0.739, 0.3766], ["O", 0.8777, 0.3644, 0.4388], ["Al", 0.9653, 0.0684, 0.7626], ["Ti", 0.6061, 0.3198, 0.717], ["H", 0.1475, 0.6116, 0.1835], ["H", 0.6483, 0.3009, 0.3577], ["H", 0.6364, 0.9213, 0.2876], ["H", 0.9665, 0.1881, 0.3603], ["H", 0.7446, 0.0587, 0.9055], ["H", 0.4111, 0.5817, 0.9286], ["H", 0.9983, 0.2445, 0.8756], ["H", 0.1302, 0.3924, 0.8828]]}, "definitions": "The barrier for holes is the channel's valence edge less the insulator's, and that for electrons is the insulator's conduction edge less the channel's. By our own rule, the glass's valence edge passes over one filled level for every 20 anions, which in oxides usually puts it 0.2 to 0.7 eV under the highest, and with nitrogen can put it further. Its conduction edge passes over up to as many empty levels that are spread over fewer than ten atoms.", "run_times": ["r²SCAN and HSE06 on the channel in our DFT code, 2 runs (3 to 12 atoms): 22 to 28 s each on 16 vCPUs (AMD EPYC, Intel Xeon).", "melt, quench and vibrations of the glass with PET-MAD, 6 runs (110 atoms): 818 to 1,363 s each on 4 vCPUs (Intel Xeon).", "r²SCAN relaxation of the glass in our DFT code, 6 runs (110 atoms): 114 to 442 s each on 16 vCPUs (AMD EPYC, Intel Xeon).", "levels of the glass in our DFT code, once with HSE06 and twice with dielectric-dependent PBE0, 6 runs (110 atoms): 258 to 387 s each on 16 vCPUs (AMD EPYC, Intel Xeon).", "melt and quench of the film with PET-MAD, 16 runs (133 atoms): 1,042 to 1,941 s each on 4 vCPUs (Intel Xeon).", "relaxation of the sheet on the film with PET-MAD and D3, 16 runs (169 atoms): 486 to 918 s each on 4 vCPUs (AMD EPYC).", "r²SCAN+rVV10 relaxation of the stack in our DFT code, 16 runs (169 atoms): 56 to 456 s each on 16 vCPUs (AMD EPYC, Intel Xeon)."]}